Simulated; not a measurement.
{"formula": "TaAu3", "space_group": "P-6m2", "property": "electric field gradients and quadrupole couplings", "method": {"name": "r²SCAN", "program": "dft", "known_error": "These runs use's own PAW data, which differ from the ground state's."}, "notes": ["The gradients are for atoms at rest. Vzz is the tensor's principal value of largest size. A coupling is the size of eQVzz/h, for the isotope's tabulated quadrupole moment Q (Stone, IAEA, INDC(NDS)-0833, 2021). A site's number counts its element's sites in the structure's order.", "Spin–orbit coupling is left out, which can move the gradients at and beside Ta and Au. In our tests it moved some heavy elements' by next to nothing, and Bi's in Bi₂Se₃ by over half."], "caution": "Some of these results are doubtful; see the notes after them.", "structure": {"cell": {"a": 2.941, "c": 9.42}, "sites": [["Ta", "1a", 0, 0, 0], ["Au", "1b", 0, 0, 0.5], ["Au", "2h", "1/3", "2/3", 0.2419]], "relaxed_in": "r²SCAN", "starting_structure": "a calculated one from the Alexandria database"}, "values": {"sites": {"Ta": {"Vzz_1e21_V_per_m2": 12.2, "asymmetry": 0.0, "isotope": "181Ta", "quadrupole_coupling_size_MHz": 934, "highest_NQR_line_MHz": 200}, "Au1": {"Vzz_1e21_V_per_m2": 7.23, "asymmetry": 0.0, "Vzz_axis": "along c", "isotope": "197Au", "quadrupole_coupling_size_MHz": 95.6, "highest_NQR_line_MHz": 47.8}, "Au2": {"Vzz_1e21_V_per_m2": -7.45, "asymmetry": 0.0, "Vzz_axis": "along c", "isotope": "197Au", "quadrupole_coupling_size_MHz": 98.6, "highest_NQR_line_MHz": 49.3}}}, "ground_state": {"method": "r²SCAN", "program": "dft", "energy_above_hull_meV_per_atom": 63, "magnetic_order": "none"}, "notes_on_the_results": {"notes": ["By Löwdin's projections in the DFT code, Au1's d orbitals hold 9.77 electrons, and dxy + dx²−y² − (dxz + dyz)/2 − dz² is 0.00, with z along the axis of Vzz; Au2's d orbitals hold 9.64 electrons, and dxy + dx²−y² − (dxz + dyz)/2 − dz² is +0.06, with z along the axis of Vzz. These counts move charge from anions to cations, so they compare only between sites with like neighbours, and to about 0.03 electron. A positive imbalance makes Vzz more positive, but uneven p orbitals, which aren't counted, often outweigh it.", "The gradient at Au1 and Au2 is less sure than the known error says. Those of linear gold(I) were 11 to 38% too small, and those of square-planar gold(III) up to 1.9 mm/s off, most of all where the measured one is near zero.", "At Ta, a coarser mesh of k-points may change the gradient by up to a quarter, or by 0.04 × 10²¹ V/m² where it is small.", "The remaining notes are on the crystal's structure and ground state.", "Another structure of this formula, one from Alexandria in space group P4/mmm, lies 61 meV per atom below the crystal."]}, "run_times": {"this_property": ["r²SCAN single point with electric field gradients (4 atoms, 17,328 k-points): 3.6 min on 4 vCPUs (Intel Xeon).", "r²SCAN single point with electric field gradients on a coarser k-mesh as a check (4 atoms, 7,056 k-points): 45 s on 4 vCPUs (Intel Xeon).", "r²SCAN single point (4 atoms, 3,703 k-points): 30 s on 4 vCPUs (Intel Xeon).", "Together these used 19 vCPU-minutes."]}}